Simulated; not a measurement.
{"formula": "Na4Ce2Cl9", "space_group": "P-3c1", "property": "magnetic ordering temperature, exchange couplings and magnons", "method": {"name": "r²SCAN+U (U = 1 eV on Ce) fit to collinear orders' energies, with a classical Monte Carlo", "program": "The DFT code and UppASD 6.0.2", "known_error": "Our tests had too few crystals with such spins to give its error."}, "notes": ["These values belong to the calculated collinear order, which may well not be the real one, and another order would have others.", "The Curie–Weiss temperature is much rougher than an ordering temperature, and can have the wrong sign where couplings compete.", "With the same couplings, quantum spins S would have mean-field and Curie–Weiss temperatures (S + 1)/S times as large as these classical ones.", "With a U the couplings and magnons may still be too strong. Classical spins order too low, which can hide that in the temperature.", "The remaining notes are on the crystal's structure and ground state.", "In our tests on UO₂, CeO₂ and CeF₃, the gap in r²SCAN+U was about 1 to 3 eV too narrow (against the measured gaps in Chen and Kaltsoyannis, J. Phys. Chem. C 126, 11426, 2022; Lukens et al., Chemical Science, 2023; and Itoh et al., Journal of Luminescence, 2009).", "r²SCAN+U can choose the wrong magnetic order, or give one to a crystal that really has none."], "caution": "Some of these results are doubtful; see the notes after them.", "structure": {"cell": {"a": 7.122, "c": 18.902}, "sites": [["Na", "4d", "1/3", "2/3", 0.0145], ["Na", "4d", "1/3", "2/3", 0.3212], ["Ce", "4c", 0, 0, 0.1506], ["Cl", "6f", 0.3104, 0, 0.25], ["Cl", "12g", 0.0256, 0.3626, 0.9163]], "relaxed_in": "r²SCAN+U (U = 1 eV on Ce)", "starting_structure": "a calculated one from the Alexandria database"}, "values": {"curie_temperature_K": null}, "ground_state": {"method": "r²SCAN+U", "program": "dft", "energy_above_hull_meV_per_atom": 51, "magnetic_order": "ferromagnetic", "kind_of_order_is_decided_in_this_method": false}, "notes_on_the_results": {"notes": ["Because of the f moments of Ce, none of the figures below is given as a value.", "The couplings are from the energies of collinear orders, with the relaxed crystal held. 8 runs were made, in cells of up to 60 atoms, of which 1 is left out, for moments that changed their sizes or directions. The k-meshes have 12 to 36 points.", "They are fitted to E = −Σ J e·e over pairs of unit vectors, so a positive J favours parallel spins. There are 3 couplings, out to 7.1 Å, which take in those of longer bonds. Of the couplings, 2 are too small to tell from none, and taken as none. The fit misses the energies by 1.7 meV per spin, where those energies span 130 meV per spin. So large a misfit could hide weak couplings that matter, so the results are rough. The spins are Ce 1.5 μB, by the orders' net moments. Spin–orbit coupling is left out, and the functional describes the f moments of Ce badly, so what follows may be far from the truth.", "The chief couplings in meV, each with the first atom's number of such neighbours: Ce–Ce +127.0 (1 at 3.76 Å).", "All of one atom's couplings add up to: Ce +127 meV.", "In the model this order is stable against every small turn, so no spiral, canting or other order lies lower.", "In a classical Monte Carlo (UppASD) it is disordered even at a twenty-fifth of the 491 K of mean field, so no ordering temperature or magnons are given. Its couplings of over a twentieth of the strongest join the spins only into small groups. The Curie–Weiss temperature is +491 K for these classical spins.", "The remaining notes are on the crystal's structure and ground state.", "The magnetic order is undecided, since the lowest states are too close to rank with confidence."]}, "run_times": {"this_property": ["r²SCAN+U single point, 8 runs (spin-polarised): from 74 s to 8.8 min (both of those: 30 atoms, 36 k-points) on 16 vCPUs (Intel Xeon), summing to 34 min.", "UppASD, classical Heisenberg Monte Carlo temperature scan with the model's ground state and spin waves (4 spins and 2 couplings per cell, supercells of some thousands of spins): 7 s on 16 vCPUs (AMD EPYC).", "Together these used 9.1 vCPU-hours."]}}